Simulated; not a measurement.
{"formula": "BiMgO3", "space_group": "Pnma", "property": "orbital make-up of the electronic states", "method": {"name": "r²SCAN, with Löwdin's projections of the states", "program": "our DFT code", "known_error": "In our tests on 61 crystals, our DFT code and VASP agreed within 0.05 eV on a centre and 1 point on a share nine times in ten, but another choice of orbitals often changes a share by 10 to 60% of itself, and typically moves a centre by 0.1 eV, or by 0.3 for an early metal's d and 0.7 for a metal's p."}, "notes": ["Our DFT code projects the states on free atoms' orbitals, made orthogonal by Löwdin's method, and our own script averages over energy, so counts and shares are approximate.", "A shell's centre is the mean energy of the middle 80% of its filled states, over all its element's atoms, and its marks are the means around their 10% and 90% points. Its count includes its share of the bonds, so a formally empty shell has one too.", "What a shell has below the lowest energy that is counted, as in the 2s bands of N, O and F, is left out, so its count can be short.", "Energies are from the Fermi level, and states are counted down to −12 eV, or −17 for Bi 6s. A shell may have gaps between its marks, so its centre is a mean and needn't be a level. Weight in a distant band can pull a mark far out, and the centre too.", "Densities of states are of both spins, and are converged to about 5%, except beside narrow peaks and in dips. Those at the Fermi level are averaged over about 0.1 eV, so beside a steep edge they take in its tail.", "The rest of the states lies in shells that aren't named, such as most elements' outer s, or in no orbital, as between the atoms. Most metals' empty p shells aren't projected on, so their neighbours' counts and shares take in part of that weight.", "These states are calculated without spin–orbit coupling, which would split Bi 6p."], "caution": "The crystal's structure or ground state is in some doubt; see the notes after the results.", "structure": {"cell": {"a": 5.641, "b": 7.894, "c": 5.34}, "sites": [["Bi", "4c", 0.0555, 0.25, 0.4777], ["Mg", "4a", 0, 0, 0], ["O", "4c", 0.4328, 0.25, 0.6412], ["O", "8d", 0.1881, 0.5689, 0.6846]], "relaxed_in": "r²SCAN", "starting_structure": "a calculated one from the Open Quantum Materials Database"}, "values": {"filled_shells": {"Bi 6s": {"electrons_per_atom": 1.5, "centre_eV": -9.11, "lower_mark_eV": -10.7, "upper_mark_eV": -1.3}, "Bi 6p": {"electrons_per_atom": 1.3, "centre_eV": -4.66, "lower_mark_eV": -5.7, "upper_mark_eV": -2.8}, "O 2p": {"electrons_per_atom": 5.1, "centre_eV": -3.14, "lower_mark_eV": -5.6, "upper_mark_eV": -1.6}}, "states_at_the_fermi_level_per_eV_per_atom": 0.24, "mean_states_per_eV_per_atom_in_ranges_from_the_fermi_level": {"−1.5 to 0 eV": 0.14, "−0.3 to 0 eV": 0.3, "0 to 0.3 eV": 0.38, "0 to 1.5 eV": 0.13}, "shares_at_the_fermi_level_percent": {"O 2p": 70, "Bi 6s": 24, "Bi 6p": 3, "the rest": 3}, "states_at_the_fermi_level_per_eV_per_atom_of_its_element": {"Bi 6s": 0.29, "Bi 6p": 0.032, "O 2p": 0.29}}, "ground_state": {"method": "r²SCAN", "program": "our DFT code", "energy_above_hull_meV_per_atom": 86, "magnetic_order": "none"}, "notes_on_the_results": {"notes": ["Within 1.5 eV of the Fermi level the density of states, per eV and atom and averaged over about 0.1 eV, is highest (0.43) at +0.20 eV. It stays above half of that from −0.47 to +0.53 eV. Within 1.5 eV of the Fermi level it is lowest (0.000) at the upper end of that range.", "The remaining notes are on the crystal's structure and ground state.", "By the formula's charges, its Bi has a partly filled s shell, so in the real crystal those ions may split into two valences and open a gap. In our tests BaBiO₃, SrBiO₃ and BiO₂ were metals with one Bi site, but had gaps in lower forms with two."]}, "run_times": {"this_property": ["Our DFT code, r²SCAN single point with density of states (20 atoms, 245 k-points, 1,296-point k-mesh for the density of states): 37 s on 16 vCPUs (AMD EPYC)."]}}